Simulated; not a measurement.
{"material": "amorphous SiO₂/largely crystalline HfO₂ with an oxide layer of 50% P and 50% Y", "family": "dipole layers between amorphous silica and largely crystalline hafnia", "design": {"dopant": "P", "codopant": "Y", "share": 50}, "added_cations_1e14_per_cm2": {"P": 3.63, "Y": 3.63}, "method": "Learned potentials made this structure. NEP89 quenched the two films, and PET-MAD relaxed them, and then, with every mass set to 25 u, melted the middle of the stack at 5000 K, held it at 3200 K for 4.5 ps, cooled it to 1400 K in 9 ps and then to 100 K, and relaxed it. r²SCAN at 500 eV (PAW, Γ point, dipole correction) then relaxed it for up to 12 steps, towards 0.12 eV/Å. Atoms tagged 0 stayed where the potentials put them, and those tagged 2 moved as one body. A threshold shift is the vacuum step of a blank, which is the same stack with a layer of HfO₂, less this stack's. In trials with P alone, no chain of bonds joined the silica to the hafnia in 3 of 16 cells. The shift of such a cell is that of two separate faces with the oxide between them, and not of a bonded gate stack.", "check_against_measurements": "This method missed its check: for six elements, differences between mean shifts were 0.32 V off, where 0.25 was allowed and predicting no change gives 0.44. That supports a large change's direction, and not its size. The other quantities are unchecked. No measured shift was compared for P. Measured with Y alone, in other stacks: −0.14 V for 0.1 nm of its oxide, and −0.22 V for 0.7 nm (Zheng et al., IEEE Transactions on Electron Devices, 2022).", "limits": "There is no silicon channel, gate metal or fixed charge, and the layer was put at the interface by hand. The potentials have no explicit long-range electrostatics. PET-MAD's energies favour large dipoles more than r²SCAN's do, so it probably exaggerates differences between layers. The slab's free faces can set its gap.", "note": "This is one small glass. Its step scatters by about 0.8 V from glass to glass, so only the mean of many is a prediction. A state's shares are as the DFT code divides it among the atoms, and another division would give other shares.", "caution": "Some of these results are doubtful; see the notes after them.", "zero_of_the_shifts": "The blank only adds HfO₂ to HfO₂, which should shift nothing, yet its vacuum step lies 0.26 ± 0.05 V from that of the stack with no layer, for an unknown cause. So the zero of these shifts is unsure by about that much, and those from the blank were mostly more negative than the measured ones.", "threshold_shift_of_all_cells_V": {"mean": -0.352, "standard_error": 0.103, "cells": 126, "mean_from_the_stack_with_no_layer": -0.091}, "r2SCAN": {"vacuum_step_hafnia_less_silica_eV": 0.368, "slab_gap_eV": 3.394, "highest_filled_state_shares": {"O": 0.93, "Si": 0.0, "Hf": 0.07, "Y": 0.0, "P": 0.0}, "lowest_empty_state_shares": {"O": 0.67, "Si": 0.28, "Hf": 0.0, "Y": 0.05, "P": 0.0}, "threshold_shift_V": -1.888, "largest_force_left_eV_per_angstrom": 0.054, "dopants": {"P": {"effective_coordination_number": 3.91, "oxygen_bond_angstrom": 1.538, "share_of_its_oxygens_on_Si": 0.19, "share_of_its_oxygens_on_Hf": 0.44}, "Y": {"effective_coordination_number": 4.51, "oxygen_bond_angstrom": 2.189, "share_of_its_oxygens_on_Si": 0.38, "share_of_its_oxygens_on_Hf": 0.25}}, "Si_O_Si_bridges": 44, "oxygens_on_one_Si": 8, "O_O_bonds": 0}, "structure_from_the_learned_potentials": {"cell_angstrom": [10.5, 10.5, 30.0], "elements": "O Si O Si O O O Si O O Si Si O O Si Si O Si O Si O O O O O O Si O O Si Si O Si O O O O O O O O O Si O Si Si Si Si O O O O O O O O Si Si O O O O Si Si O O Si O O O O Si O O Hf O Hf O O O O O O O Hf Hf O Hf O O O O O O O O O O O Hf O Hf O O O Hf Hf O Hf O Hf O O O O Hf O O O O O Hf Hf Hf O Hf O Hf O O O O O Hf Hf O Hf Hf Hf O Hf O Hf O Y O O Y O O O O O O P O O O P Y O Y P O O O P O", "tags": "100110101110011100010110001110011100100000011001011110001000101100111110121121111111111222122111222222212111222122212121222111112221211222211122111111111111111111111111", "positions_angstrom": [[6.268, 1.768, 12.121], [8.084, 5.656, 6.701], [2.458, 1.23, 7.898], [0.423, 1.248, 14.65], [4.073, 5.766, 9.922], [4.621, 7.228, 5.606], [2.421, 3.42, 9.904], [8.967, 0.831, 7.286], [3.967, 7.355, 12.23], [6.018, 8.467, 10.954], [3.409, 4.498, 10.659], [7.81, 8.662, 6.903], [7.625, 8.585, 8.536], [8.232, 6.452, 10.745], [2.495, 6.698, 12.142], [6.706, 9.327, 9.711], [8.011, 5.58, 8.33], [2.859, 3.557, 5.868], [8.404, 7.239, 6.374], [7.478, 5.534, 11.851], [5.014, 1.647, 7.344], [7.197, 7.402, 18.739], [0.383, 3.319, 12.229], [6.356, 9.006, 6.271], [0.539, 3.223, 8.066], [4.599, 8.04, 8.07], [5.834, 2.96, 11.116], [9.497, 4.322, 10.195], [6.494, 6.5, 12.681], [5.016, 5.669, 6.02], [3.93, 6.607, 8.496], [7.508, 0.034, 10.447], [1.221, 7.413, 9.328], [2.585, 5.091, 11.902], [9.648, 1.973, 6.337], [4.716, 5.544, 7.598], [1.346, 0.935, 10.351], [10.43, 6.488, 9.054], [6.643, 5.344, 5.936], [5.637, 10.237, 8.86], [2.336, 6.854, 8.254], [2.965, 3.714, 7.48], [6.07, 1.26, 8.491], [5.902, 2.384, 9.628], [5.525, 7.768, 12.37], [10.417, 3.417, 6.547], [4.815, 8.59, 6.54], [9.593, 9.721, 12.662], [9.85, 0.458, 8.58], [10.003, 9.824, 11.099], [8.202, 0.071, 12.921], [1.898, 1.769, 14.152], [1.705, 7.288, 10.881], [3.967, 4.629, 5.274], [7.546, 1.38, 7.844], [0.984, 8.976, 9.146], [7.663, 0.997, 11.741], [3.644, 0.997, 6.756], [3.87, 9.921, 6.325], [9.304, 4.615, 6.317], [4.277, 3.334, 11.443], [1.226, 3.705, 5.565], [9.074, 5.737, 9.537], [9.454, 3.591, 11.643], [8.76, 9.914, 6.498], [3.258, 1.998, 5.509], [0.307, 10.345, 9.764], [5.544, 8.618, 13.773], [6.577, 4.378, 11.154], [8.666, 2.201, 11.377], [0.171, 0.005, 13.625], [2.073, 2.758, 8.432], [10.483, 6.043, 15.151], [3.268, 9.084, 22.905], [6.901, 5.953, 17.386], [7.771, 6.133, 15.627], [1.515, 7.97, 23.19], [1.556, 7.692, 21.102], [6.833, 2.39, 19.064], [8.427, 4.618, 17.627], [9.999, 7.694, 18.895], [1.219, 5.417, 20.025], [5.024, 2.527, 20.968], [4.919, 10.454, 20.651], [3.249, 0.959, 20.674], [3.15, 6.569, 20.454], [5.022, 7.256, 21.013], [10.266, 0.057, 24.293], [8.514, 4.155, 24.719], [5.013, 4.154, 24.726], [3.509, 7.448, 18.702], [8.517, 1.349, 24.668], [1.518, 9.409, 24.717], [3.593, 4.703, 19.699], [4.518, 9.582, 15.866], [1.547, 2.54, 21.1], [10.265, 9.085, 22.904], [8.514, 9.407, 24.719], [5.015, 6.598, 24.669], [3.267, 5.304, 24.295], [10.262, 1.308, 22.708], [3.268, 0.054, 24.296], [1.512, 6.599, 24.662], [8.472, 2.465, 21.115], [1.511, 1.35, 24.665], [8.396, 3.667, 19.478], [10.308, 6.71, 20.524], [1.585, 3.826, 17.347], [6.766, 0.055, 24.295], [3.268, 3.835, 22.904], [8.514, 2.719, 23.193], [8.423, 7.865, 21.037], [6.762, 3.836, 22.906], [3.267, 1.308, 22.713], [5.016, 9.406, 24.722], [1.695, 3.641, 19.267], [6.76, 6.558, 22.713], [5.253, 7.354, 16.126], [6.763, 9.086, 22.903], [10.239, 2.766, 19.22], [10.265, 6.557, 22.709], [8.514, 7.97, 23.193], [6.764, 5.304, 24.297], [10.39, 1.173, 20.588], [1.506, 0.034, 20.511], [8.557, 9.089, 19.274], [10.162, 10.485, 18.414], [3.331, 8.191, 16.981], [1.518, 4.157, 24.719], [3.267, 6.558, 22.712], [5.019, 1.349, 24.671], [8.701, 5.334, 20.549], [8.517, 6.596, 24.663], [4.977, 3.33, 19.094], [6.862, 6.524, 20.584], [10.266, 3.833, 22.904], [5.015, 7.968, 23.194], [1.517, 2.719, 23.192], [10.266, 5.305, 24.292], [2.083, 4.712, 14.731], [6.719, 0.883, 20.487], [2.197, 6.968, 15.914], [5.014, 2.718, 23.196], [6.764, 1.31, 22.711], [8.968, 4.203, 15.513], [8.595, 4.633, 12.674], [9.363, 8.233, 13.137], [2.729, 2.87, 15.918], [4.585, 3.526, 14.839], [6.973, 3.219, 15.633], [8.739, 10.47, 20.725], [1.901, 9.549, 17.499], [6.388, 4.944, 19.401], [4.846, 2.399, 17.002], [5.665, 8.673, 15.374], [9.822, 2.37, 14.787], [7.098, 9.023, 15.655], [0.796, 0.825, 16.246], [1.491, 6.072, 14.873], [8.964, 7.843, 15.15], [1.678, 6.905, 13.524], [2.022, 2.145, 11.966], [0.493, 10.076, 17.187], [3.21, 2.164, 19.015], [10.193, 9.11, 16.349], [5.375, 4.675, 16.988], [5.53, 3.412, 16.018], [6.959, 10.142, 18.941]]}, "structure_after_r2SCAN": {"cell_angstrom": [10.5, 10.5, 30.0], "elements": "O Si O Si O O O Si O O Si Si O O Si Si O Si O Si O O O O O O Si O O Si Si O Si O O O O O O O O O Si O Si Si Si Si O O O O O O O O Si Si O O O O Si Si O O Si O O O O Si O O Hf O Hf O O O O O O O Hf Hf O Hf O O O O O O O O O O O Hf O Hf O O O Hf Hf O Hf O Hf O O O O Hf O O O O O Hf Hf Hf O Hf O Hf O O O O O Hf Hf O Hf Hf Hf O Hf O Hf O Y O O Y O O O O O O P O O O P Y O Y P O O O P O", "tags": "100110101110011100010110001110011100100000011001011110001000101100111110121121111111111222122111222222212111222122212121222111112221211222211122111111111111111111111111", "positions_angstrom": [[6.34, 1.757, 12.127], [8.084, 5.656, 6.701], [2.458, 1.23, 7.898], [0.653, 1.168, 14.553], [4.115, 5.772, 9.909], [4.621, 7.228, 5.606], [2.472, 3.425, 9.879], [8.967, 0.831, 7.286], [4.03, 7.365, 12.2], [6.049, 8.416, 10.902], [3.46, 4.496, 10.644], [7.81, 8.662, 6.903], [7.625, 8.585, 8.536], [8.272, 6.429, 10.751], [2.56, 6.704, 12.118], [6.717, 9.328, 9.711], [8.011, 5.58, 8.33], [2.859, 3.557, 5.868], [8.404, 7.239, 6.374], [7.534, 5.489, 11.851], [5.014, 1.647, 7.344], [7.492, 7.314, 18.49], [0.464, 3.297, 12.144], [6.356, 9.006, 6.271], [0.539, 3.223, 8.066], [4.599, 8.04, 8.07], [5.883, 2.939, 11.129], [9.524, 4.294, 10.14], [6.522, 6.44, 12.653], [5.016, 5.669, 6.02], [3.93, 6.607, 8.496], [7.507, 0.022, 10.464], [1.223, 7.415, 9.335], [2.623, 5.104, 11.856], [9.648, 1.973, 6.337], [4.716, 5.544, 7.598], [1.378, 0.957, 10.258], [10.43, 6.488, 9.054], [6.643, 5.344, 5.936], [5.637, 10.237, 8.86], [2.336, 6.854, 8.254], [2.965, 3.714, 7.48], [6.07, 1.26, 8.491], [5.899, 2.366, 9.634], [5.598, 7.734, 12.332], [10.417, 3.417, 6.547], [4.815, 8.59, 6.54], [9.696, 9.71, 12.625], [9.85, 0.458, 8.58], [10.018, 9.842, 11.047], [8.325, 0.077, 12.923], [2.108, 1.715, 14.025], [1.748, 7.305, 10.87], [3.967, 4.629, 5.274], [7.546, 1.38, 7.844], [0.984, 8.976, 9.146], [7.736, 0.982, 11.752], [3.644, 0.997, 6.756], [3.87, 9.921, 6.325], [9.304, 4.615, 6.317], [4.328, 3.338, 11.428], [1.226, 3.705, 5.565], [9.086, 5.722, 9.534], [9.522, 3.557, 11.587], [8.76, 9.914, 6.498], [3.258, 1.998, 5.509], [0.324, 10.354, 9.737], [5.707, 8.645, 13.677], [6.651, 4.34, 11.121], [8.731, 2.172, 11.324], [0.377, -0.028, 13.474], [2.073, 2.758, 8.432], [10.714, 5.913, 15.131], [3.583, 8.986, 22.66], [7.112, 5.849, 17.191], [7.976, 6.021, 15.424], [1.83, 7.872, 22.946], [1.872, 7.608, 20.852], [7.132, 2.313, 18.818], [8.662, 4.538, 17.414], [10.288, 7.615, 18.633], [1.523, 5.344, 19.788], [5.319, 2.447, 20.716], [5.216, 10.387, 20.397], [3.551, 0.894, 20.424], [3.458, 6.449, 20.271], [5.335, 7.165, 20.785], [10.581, -0.041, 24.049], [8.83, 4.057, 24.475], [5.329, 4.056, 24.482], [3.844, 7.344, 18.524], [8.832, 1.251, 24.424], [1.833, 9.311, 24.473], [3.89, 4.61, 19.451], [4.816, 9.544, 15.824], [1.861, 2.46, 20.848], [10.58, 8.987, 22.66], [8.83, 9.309, 24.475], [5.33, 6.499, 24.425], [3.582, 5.206, 24.051], [10.578, 1.209, 22.464], [3.583, -0.044, 24.052], [1.828, 6.5, 24.418], [8.764, 2.371, 20.872], [1.827, 1.252, 24.421], [8.7, 3.583, 19.259], [10.622, 6.645, 20.278], [1.821, 3.774, 17.126], [7.081, -0.043, 24.051], [3.583, 3.737, 22.66], [8.829, 2.621, 22.949], [8.731, 7.784, 20.79], [7.077, 3.738, 22.661], [3.582, 1.21, 22.469], [5.331, 9.308, 24.478], [1.993, 3.569, 19.047], [7.075, 6.46, 22.469], [5.487, 7.265, 15.942], [7.078, 8.988, 22.659], [10.532, 2.692, 18.994], [10.58, 6.459, 22.465], [8.829, 7.872, 22.949], [7.079, 5.206, 24.053], [10.687, 1.086, 20.353], [1.81, -0.03, 20.246], [8.84, 9.005, 19.047], [10.425, 10.406, 18.206], [3.605, 8.105, 16.851], [1.834, 4.059, 24.475], [3.582, 6.46, 22.467], [5.334, 1.25, 24.427], [9.011, 5.259, 20.298], [8.832, 6.498, 24.419], [5.274, 3.232, 18.838], [7.172, 6.442, 20.353], [10.582, 3.735, 22.66], [5.331, 7.87, 22.95], [1.832, 2.621, 22.947], [10.582, 5.206, 24.048], [2.338, 4.653, 14.562], [7.021, 0.804, 20.246], [2.444, 6.836, 15.869], [5.33, 2.62, 22.952], [7.079, 1.212, 22.467], [9.203, 4.106, 15.359], [8.677, 4.587, 12.635], [9.482, 8.212, 13.063], [3.004, 2.796, 15.773], [4.841, 3.445, 14.606], [7.231, 3.089, 15.368], [9.036, 10.383, 20.495], [2.171, 9.443, 17.353], [6.659, 4.87, 19.178], [5.133, 2.231, 16.724], [5.914, 8.621, 15.274], [10.031, 2.251, 14.685], [7.362, 8.916, 15.513], [1.121, 0.747, 16.108], [1.715, 5.978, 14.827], [9.227, 7.711, 15.077], [1.786, 6.902, 13.516], [2.098, 2.103, 11.899], [0.784, 9.986, 17.015], [3.502, 2.092, 18.735], [10.507, 9.06, 16.114], [5.637, 4.508, 16.78], [5.794, 3.268, 15.769], [7.262, 10.069, 18.698]]}, "notes_on_the_results": {"known_limit": "The melt's height was fixed by an assumed volume for each oxide, mostly near its crystal's, so the added thickness largely repeats that input, and says little about which volumes suit a glass. Also, the blank's own HfO₂ opens about two Si–O–Si bridges a cell, and leaves about four more oxygens on one Si, so a gain in bridges against the blank needn't mean that a layer makes any. "}, "run_times": ["melt and quench of 2 cells with the learned potential PET-MAD, 64 runs (168 atoms): 2,067 to 4,628 s each on 4 vCPUs (AMD EPYC, Intel Xeon).", "r²SCAN relaxation, 128 runs (168 atoms): 126 to 1,154 s each on 16 vCPUs (AMD EPYC, Intel Xeon).", "HSE06 single point, 4 runs (168 atoms): 426 to 1,003 s each on 16 vCPUs (AMD EPYC, Intel Xeon)."]}